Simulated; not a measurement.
{"formula": "K2MoO2(P2O7)", "space_group": "C2/c", "property": "effective masses", "method": {"name": "r²SCAN without spin–orbit coupling or phonons, as the bare bands' conductivity masses, averaged over each edge's carriers at 300 K", "program": "The DFT code and BoltzTraP2 26.3.1"}, "notes": ["A carrier's mass is the harmonic mean over directions.", "The distance to the next band is the least at one k-point, among the states within 0.1 eV of the edge.", "A density-of-states mass gives the effective density of states at 300 K, and can lie under the conductivity mass where a band isn't parabolic.", "Values are capped at 50 mₑ. A heavier mass is only rough, and the interpolation's noise can make it far too light.", "Coordinates of k are in the reciprocal axes of the conventional cell.", "The remaining notes are on the crystal's structure and ground state.", "In a wide-gap oxide of Ti, V, Nb, Ta, Mo or W, the gap in r²SCAN is typically 0 to 15% below the measured edge of absorption, by our tests."], "caution": "Some of these results are doubtful; see the notes after them.", "values": {"electron_mass_mₑ": "over 50", "electron_masses_by_direction_mₑ": {"at 15° from [101]": "over 50", "at 8° from [10−1]": "over 50", "along b": "over 50"}, "electron_density_of_states_mass_mₑ": 24, "effective_density_of_conduction_states_at_300_K_per_cm3": 2.9e+21, "conduction_bottom_at": "zone-boundary point k = (0.5, 0.5, −0.5)", "distance_to_the_next_conduction_band_eV": 0.0, "hole_mass_mₑ": "over 50", "hole_masses_by_direction_mₑ": {"at 13° from [101]": 32, "at 19° from [10−1]": "over 50", "along b": "over 50"}, "hole_density_of_states_mass_mₑ": 20, "effective_density_of_valence_states_at_300_K_per_cm3": 2.2e+21, "valence_top_at": "near k = (0.39, 0.11, −0.56)", "distance_to_the_next_valence_band_eV": 0.0}, "structure": {"cell": {"a": 13.75, "b": 8.017, "c": 15.513, "beta": 98.81}, "sites": [["K", "8f", 0.1431, 0.0838, 0.4755], ["K", "8f", 0.1458, 0.1634, 0.7381], ["Mo", "8f", 0.1155, 0.3546, 0.136], ["P", "8f", 0.0375, 0.3018, 0.9237], ["P", "8f", 0.1289, 0.4182, 0.3448], ["O", "8f", 0.0267, 0.1493, 0.8681], ["O", "8f", 0.0369, 0.3201, 0.3552], ["O", "8f", 0.0533, 0.4113, 0.5824], ["O", "8f", 0.0723, 0.2496, 0.0198], ["O", "8f", 0.1227, 0.4823, 0.2493], ["O", "8f", 0.1276, 0.4109, 0.8994], ["O", "8f", 0.148, 0.1719, 0.1884], ["O", "8f", 0.2229, 0.3327, 0.379], ["O", "8f", 0.2251, 0.4271, 0.1121]], "relaxed_in": "r²SCAN", "starting_structure": "a measured one from the Crystallography Open Database"}, "ground_state": {"method": "r²SCAN", "program": "dft", "energy_above_hull_meV_per_atom": 0, "magnetic_order": "none"}, "notes_on_the_results": {"notes": ["The conduction band comes within 0.02 eV of its bottom at a point near k = (0.39, 0.11, −0.56) too.", "Electrons, whose edge lies at the zone-boundary point k = (0.5, 0.5, −0.5): 85 mₑ at 15° from [101], 180 at 8° from [10−1] and 440 along b, with a harmonic mean of 150. Their band comes within 0.02 eV of that edge at a point near k = (0.39, 0.11, −0.56), where the gap counts as direct. Their density-of-states mass, with all bands and valleys, is 23.7 mₑ. At the edge's own wavevector, the next band lies 0.03 eV higher. Among the states within 0.1 eV of the edge, that vertical distance falls to zero.", "Holes, whose edge lies at a point near k = (0.39, 0.11, −0.56): 32.1 mₑ at 13° from [101], 78 at 19° from [10−1] and 250 along b, with a harmonic mean of 62. Their density-of-states mass, with all bands and valleys, is 20.0 mₑ. At the edge's own wavevector, the next band lies 0.02 eV lower. Among the states within 0.1 eV of the edge, that vertical distance falls to zero.", "The interpolation failed our checks on a uniform k-mesh of 72 points, so these masses are from one of 180, with any finer points near the band edges."], "on_the_method": {"known_error": "We have no test on bands as narrow as its electrons' and holes', whose masses depend strongly on the functional, and whose real carriers often hop as small polarons."}}, "run_times": {"this_property": ["r²SCAN single point with band energies, 10 runs (56 atoms, 15 k-points): from 10 s (bands at 1 k-point) to 2.4 min (bands at 320 k-points) on 16 vCPUs (AMD EPYC), summing to 12 min.", "BoltzTraP2, band interpolation and Boltzmann transport, 2 runs (56 atoms, 20 bands): 4 s (40 irreducible k-points) and 4 s (309 irreducible k-points) on 4 vCPUs (AMD EPYC).", "Together these used 3.3 vCPU-hours."]}}